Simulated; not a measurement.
{"film": "Ir", "face": "Ir(111)", "precursor": "Ir(acac)(CO)2", "co_reactants": ["SiH4"], "abbreviations": {"Hacac": "acetylacetone (enol), C5H8O2", "acac": "acetylacetonate, C5H7O2"}, "about": "A calculated cycle of thermal atomic layer deposition (ALD), in growth on one face of the film itself, so it says nothing of nucleation on another material. Its values are calculated, and use a measurement only where they say so. The precursor and the process may never have been tried, and volatility wasn't calculated. * marks an adsorbed species, (g) a gas and (s) a solid. Formulas show which atoms are joined, and no multiple bonds.", "caveat": "In rev-vdW-DF2's tests of this slab with Cl, CO and an adatom, a finer k-mesh than the energies' moved an energy of adsorption by up to 0.02 eV (1.0%), a wider cell (where the site was the same) by 0.05 eV (2.3%), and more held layers by 0.06 eV (2.9%), where the percentages are of those energies' mean size.", "series": ["Thermal ALD on Ir(111) with SiH4, in which the metal's precursor changes", "Thermal ALD on Ir(111) from Ir(acac)(CO)2, in which the co-reactant changes", "Thermal ALD from Ir(acac)(CO)2 and SiH4, in which the film or its face changes"], "conditions": "Ir(acac)(CO)2 at 10 Pa for 2 s, then SiH4 at 100 Pa for 10 s, each followed by 5 s in vacuum.", "method": {"slab": "The slab was cut from the crystal at rev-vdW-DF2's lattice (a = 3.859 Å), and is 11.1 Å thick, with its lowest 67% of atoms held.", "dft": "Plane-wave PAW DFT in our DFT code. Each adsorbed fragment and each step was calculated alone on a slab about 11 to 14 Å wide. Learned potentials proposed poses and paths, and rev-vdW-DF2 gave the structures and the adsorbates' harmonic vibrations. r²SCAN+rVV10, optB88-vdW and RPBE are single points on those. optB88-vdW is close kin to rev-vdW-DF2, so their agreement shows little. RPBE has no dispersion, and can leave a molecule unbound on those structures, which acts as a false barrier to its landing, so its kinetics means little for bulky precursors.", "network": "The steps were listed by rule: the loss of each ligand, the scissions of small fragments, chosen transfers of H and of ligands, and the ways to volatile products. A step outside that list may be faster. A metal complex or silane that any of our cycles doses is taken only in the pose in which it lands, even where a step makes it on the face. Some have a form that is lower by 0.2 to about 2 eV, so such a step can be far too slow. A larger ligand breaks down only by the one or two routes that a rough search with the learned potential PET-MAD found easiest, and takes H in one order. That choice matters: for one Ru precursor, adding other cycles' carbon fragments cut the growth 7 to 600 times, and the precursor's own deposition thousands of times.", "rates": "Harmonic transition-state theory, on the adsorbates' own modes less a saddle's lowest, with those under 50 cm⁻¹ raised to that, and ideal gases with their full entropy. There's no tunnelling, and equivalent paths count once. Diffusion and a molecule's landing in its adsorbed state are assumed to have no barrier. An atom joins or leaves a solid, with no barrier, as a bare adatom. On a flat face a lone one usually lies well above the solid, so the last ligand may leave more easily at a real step or island. A metal atom can also do so with one of the face's O, as at a kink, and in a further run with one halogen. Either can give etching, which may or may not be real. Where DFT's layers of a compound film's own elements, or of Al or Zn, gather into islands, atoms also pass straight between those and the solids, which can speed etching as well as growth, though a step's values are a lone adatom's. Other atoms first have to leave theirs.", "simulation": "Our own mean-field rate equations, with 15 sites a nm² and nothing fitted to measurements, ran from the clean face for up to 100 cycles. Residues can go on building up for thousands, so even a growth that isn't marked as still changing may later fall, or stop. By-products never return, one with a metal, Si or B but no C or H leaves no faster than its vapour pressure in that functional allows (where it isn't also a reactant, and the calculated solids and 100 Pa of O2 can make it up; RPBE's is often many powers of ten above the others', and can give false etching), and the face keeps its structure. In a cycle, residues stay on top and block the face, and a solid that their chemical potentials favour is only noted. The precursor was also run by itself, on the steps that all its cycles on this face share, and once more with its metal's carbides, nitrides, oxides and phosphides free to grow and one atomic layer of the film within reach. Any carbon of its own can also become graphite, with no barrier, in a third such run, and in no other. In those three its own O, and its N except on a nitride, are crowded as its other fragments are. No other solid has a surface of its own, so the model can miss the growth of an oxide that ends a real window. The cycles ended sooner only where they repeated exactly, or were very slow to integrate. Any others are marked as still changing if their deposit varied by over 5% plus 0.005 atoms a nm² in the last 30, unless they swing. A swing's mean can depend on the time steps. Si or B that nothing takes up stays adsorbed, so its dose limits itself by assumption. Bare foreign adatoms that are under 1e-20 a site name no solid, unless the face also holds islands of them, or bare carbon chains.", "crowding": "A fragment's binding weakens as in DFT's layers of it, or of one with the same two or more atoms other than H, and steeply beyond the densest, which a small cell can make too sharp for a large ligand. Any other, and NH3, is raised by the layer's spreading pressure times its van der Waals footprint, and if it's volatile by at most its binding. Any attraction in DFT's layers is left out, unless single atoms gather into islands. A gas with a calculated vapour pressure counts as volatile above 1e-4 Pa, a sharp switch that can itself start or stop the growth. Only this cycle's own layers lend their curves, so another cycle on this face may crowd the same fragment differently. A molecule that may lie on top of the layer takes almost no room, so one that evaporates slowly can pile up past a layer. A metal complex's saddle is raised as its reactants are, and any other by the mean of its two sides. There are no hydrogen bonds between unlike species, so NH3 and H2O are hindered too much. In 5678 of our rev-vdW-DF2 calculations of a fragment or a saddle in a layer of another, made after this rule was chosen, the mean rise was 0.52 eV, and 0.80 eV by this rule, whose mean error was 0.50 eV (77% of the rises' mean size). 40% of those layers were of O, CO, Cl or F, and 75% on pure metals. A full layer can jam, since a step's products need their whole size in it, which can give a false lack of growth. Growth can be very sensitive to those sizes: making one residue 7% smaller cut one cycle's a hundredfold, and giving fragments that differ only in H their own sizes, in place of one, moved some onsets by over 200 K, in several functionals alike. The model also assumes that H crowds only H, that bare metal atoms crowd only each other, that a co-reactant's own O, N, halogen, Si, B, Al or Zn species crowd only each other (but for O beside a halide or oxide precursor), and that all the rest crowd each other. In DFT's layers those groups do crowd each other. The assumption stands in for a real layer's defects and for reactions on top of it, so the groups' amounts can add up to more than a real face holds. One further run has a single group. Where a layer was calculated in two cells, and its lone fragment binds more strongly in the wider one than in the narrower, that gain is left out, as is any smaller repulsion."}, "checks_against_measurements": ["This model missed our pass mark against published processes (70% of each outcome right, and temperatures within 50 K, better than guessing their median and 75% in order). So did an earlier version, whose cases guided its changes. It ran at its own doses, on flat faces, and is fitted to no case, but wasn't built blind to any. Growth counted, self-limited or not, at any temperature that the paper tried, unless one foreign solid stayed favoured. The figures are rev-vdW-DF2's. Its new cases are too few for a pass. Of 6 processes that grew the metal, it grew it in 3, but all of those are just old cases with one more dose. In 6 that grew an oxide or a nitride, it grew no metal, but nothing else either. For 7 precursors, its temperatures of decomposition were a mean 219 K from the published ones (42% of the absolute temperature; +162 K with its sign), or 120 K (23%; +40 K) if their carbon can become graphite, against 85 K for guessing their median. Many of the published ones are only upper bounds, and one is disputed. On the old cases, which are no test of the changes, it grew the metal in 19 of the 24 that did (RPBE in 4, and rev-vdW-DF2 in 2 if every adsorbate crowds every other), and wrongly in 3 of the 11 that didn't. It was off by 78 K (16%; +58 K) in 18 lowest reported temperatures of growth, against 47 K for guessing, and by 267 K (50%; +255 K) in 8 of decomposition, or 126 K (24%; +37 K) with graphite, against 86 K. Temperatures outside 50 to 650 °C count as those ends, and without graphite 9 of the 15 precursors didn't decompose below 650 °C. Most of the processes that grew the metal burn the ligands of Ru, Rh or Ir, and none confirms the model's growth from a chloride, or of a silicide or an aluminide.", "Against the tabulated enthalpies of 26 whole reactions of 12 precursors (halides, carbonyls and RuO₄), for each molecule of precursor, the mean absolute error was 1.57 eV (47% of the mean size) in rev-vdW-DF2, 1.59 (47%) in r²SCAN+rVV10, 1.94 (57%) in optB88-vdW and 1.76 (52%) in RPBE. Every one was too far uphill in every method, so the methods' spread doesn't show this error. VASP repeated three of them in all but RPBE, and was a further 0.05 to 0.36 eV uphill (2% to 13% of the error). In rev-vdW-DF2, 93 differences between them of over 0.3 eV (5.1 on average) were 15% off, and 95% had the right sign. So rev-vdW-DF2 missed our pass mark (0.5 eV and 15%). For 3 that burn two precursors' ligands, the mean absolute error was 5.53 eV (8.9% of the mean size) in rev-vdW-DF2, 4.46 (7.1%) in r²SCAN+rVV10, 5.67 (9.1%) in optB88-vdW and 4.88 (7.8%) in RPBE. So rev-vdW-DF2 missed our pass mark (the same).", "Against 15 barriers of small molecules on Ru, Rh, Ir and NiAl, derived from measurements (three are those of functionals that match molecular beams, one of them RPBE), the mean absolute error was 0.41 eV (46% of the mean size) in rev-vdW-DF2, 0.50 (55%) in r²SCAN+rVV10, 0.35 (39%) in optB88-vdW and 0.16 (18%) in RPBE. On average rev-vdW-DF2 put the 7 from the gas 0.56 eV (77%) too low, the 5 splittings on the surface 0.29 eV (31%) too low and the 3 recombinations 0.28 eV (22%) too high. In rev-vdW-DF2, 29 differences between them of over 0.2 eV (0.87 on average) were 58% off, and 86% had the right sign. So rev-vdW-DF2 missed our pass mark (0.2 eV and 25%, with differences under 50% off and 85% right in sign). RPBE met it. Trends between faces are barely tested. No measured case had a halogen, a precursor or a large ligand, or was on Mo or a silicide.", "Against 9 binding energies of H, O and small molecules on Ru, Rh and Ir, derived from measurements, the mean absolute error was 0.33 eV (29% of the mean size) in rev-vdW-DF2, 0.49 (43%) in r²SCAN+rVV10, 0.33 (29%) in optB88-vdW and 0.29 (25%) in RPBE. In rev-vdW-DF2, all of them were too strong. RPBE's error is mostly that of NH₃ and two alkanes, which it binds too weakly or not at all. In rev-vdW-DF2, 7 differences between them of over 0.2 eV (0.61 on average) were 25% off, and 100% had the right sign. So rev-vdW-DF2 missed our pass mark (0.2 eV and 25%, with differences under 50% off and 85% right in sign). Trends between faces are barely tested. No measured case had a halogen, a precursor or a large ligand, or was on Mo or a compound."], "this_network": {"fragments": 60, "steps": {"with a saddle": 81, "with no saddle on their lowest proposed path": 4, "with an estimated top": 4, "dropped, since a fragment of theirs falls apart by itself": 1}, "layers": 13}, "how_steps_are_given": "Each functional's list is the reaction energy and the barrier (electronic, in eV), and log10 of the rate constant per second at 200, 300 and 400 °C. All are for the bare face, and count from reactants that lie apart, so crowding changes them. A rate is the constant times each reactant's coverage, and a landing's is for one site at its dose's pressure. The bonds and the prefactor are rev-vdW-DF2's, and the prefactor goes with the electronic barrier at 300 °C. The lists of fastest steps rank only scissions, chosen transfers and desorption, and not additions or most other reverse steps, which may be faster.", "cycle": {"simulation": "rev-vdW-DF2's at 275 °C", "outcome": "unlimited growth, with solid Si favoured", "its last cycle's balance for each Ir atom, to two figures, without traces but with side reactions, which an endless supply of gas can make huge": "Ir(acac)(CO)2(g) → Ir(s) + 1.5 C2H2(g) + 4 CO(g) + 2 H2(g)", "doubt": "For its gases to leave at 275 °C, the model's crowding has to weaken their binding: C2H2's by at least 1.0 eV. On a real face they may stay, or react in another way.", "route": "One closed route along that cycle's net flows, for one unit of Ir. Others run beside it, so its net reaction needn't be the balance. On balance this route takes up no SiH4.", "net": {"reaction": "Ir(acac)(CO)2(g) → Ir(s) + 3/2 C2H2(g) + 4 CO(g) + 2 H2(g)", "electronic energy, and free energy at 200, 300 and 400 °C with each gas at 1 bar, in eV": {"rev-vdW-DF2": [8.03, 2.69, 1.74, 0.8], "r²SCAN+rVV10": [8.64, 3.3, 2.36, 1.42], "optB88-vdW": [7.86, 2.52, 1.58, 0.63], "RPBE": [7.3, 1.96, 1.02, 0.08]}, "agreement": "The functionals agree on the sign at 300 °C, where they differ by up to 1.34 eV, or 80% of its mean size.", "by_other_methods": {"about": "Enthalpy at 298 K, partly from measurement. The gases and the solid's free atoms are in each method, in Gaussians, with rev-vdW-DF2's vibrations. The atoms condense by their elements' measured enthalpies of sublimation (CRC Handbook, 2000), and a compound forms from its elements in rev-vdW-DF2. It has no spin–orbit coupling, whose lowering of a heavy atom would put deposition further downhill. No rate or simulation uses it. Against the tabulated enthalpies of 12 reductions of gaseous halides and oxides by H₂, the mean absolute error was 0.46 eV (20% of the mean size) in ωB97M-V, 0.55 (23%) in ωB97M(2) and 0.35 (15%) in CCSD(T). So ωB97M-V missed our pass mark (0.5 eV and 15%). On the 26 reactions by which the slabs' methods were checked, the mean absolute error was 0.72 eV (21% of the mean size) in ωB97M-V, 0.85 (25%) in ωB97M(2) and 0.32 (9.4%) in CCSD(T). On the 3 that burn ligands, the mean absolute error was 1.68 eV (2.7% of the mean size) in ωB97M-V, 1.68 (2.7%) in ωB97M(2) and 0.32 (2.1%) in CCSD(T) (on the 1 that gave a value). No scored case had Rh or Ir.", "enthalpy_at_25_°C_eV": {"CCSD(T)": 5.97, "ωB97M-V": 5.99, "ωB97M(2)": 6.64}}}, "doses": [{"dose": "Ir(acac)(CO)2", "sum": "Ir(acac)(CO)2(g) + 2 CH* → Ir(s) + CH3C(C)O* + 3/2 C2H2(g) + 3 CO(g) + 3/2 H2(g)", "steps": [{"step": "Ir(acac)(CO)2(g) → Ir(acac)(CO)2*", "rev-vdW-DF2": [-2.99, 0.0, 3.6, 3.6, 3.6], "r²SCAN+rVV10": [-3.57, 0.0, 3.6, 3.6, 3.6], "optB88-vdW": [-3.0, 0.0, 3.6, 3.6, 3.6], "RPBE": [-0.96, 0.0, 3.6, 3.6, 3.6]}, {"step": "Ir(acac)(CO)2* → Ir(acac)(CO)* + CO*", "rev-vdW-DF2": [-0.07, 0.42, 7.6, 8.3, 8.8], "r²SCAN+rVV10": [-0.07, 0.35, 8.3, 8.9, 9.4], "optB88-vdW": [-0.08, 0.45, 7.3, 8.1, 8.6], "RPBE": [-0.33, 0.79, 3.7, 5.1, 6.1], "bonds_at_the_saddle": "Ir–C 2.91 Å", "log10_prefactor": 12.0}, {"step": "Ir(acac)(CO)* → Ir(acac)* + CO*", "rev-vdW-DF2": [-0.04, 0.33, 8.7, 9.2, 9.6], "r²SCAN+rVV10": [-0.18, 0.22, 9.8, 10.1, 10.4], "optB88-vdW": [0.06, 0.34, 8.5, 9.1, 9.5], "RPBE": [0.39, 0.83, 3.3, 4.8, 5.9], "bonds_at_the_saddle": "Ir–C 2.63 Å", "log10_prefactor": 12.1}, {"step": "Ir(acac)* → Ir(CH3C(O)CC(CH3)O)* + H*", "rev-vdW-DF2": [-0.18, 0.9, 5.1, 6.5, 7.6], "r²SCAN+rVV10": [-0.25, 0.91, 4.9, 6.4, 7.5], "optB88-vdW": [-0.1, 0.95, 4.4, 6.0, 7.2], "RPBE": [0.08, 1.09, 3.0, 4.9, 6.1], "bonds_at_the_saddle": "C–H 1.50 Å", "log10_prefactor": 14.4}, {"step": "Ir(CH3C(O)CC(CH3)O)* → Ir* + CH3C(O)CC(CH3)O*", "rev-vdW-DF2": [0.32, 0.93, 3.7, 5.5, 6.7], "r²SCAN+rVV10": [0.33, 0.97, 3.3, 5.1, 6.4], "optB88-vdW": [0.27, 0.83, 4.8, 6.3, 7.4], "RPBE": [0.18, 0.78, 5.3, 6.7, 7.8], "bonds_at_the_saddle": "Ir–O 2.68 Å", "log10_prefactor": 13.6}, {"step": "CH3C(O)CC(CH3)O* → CH3C(C)O* + CH3CO*", "rev-vdW-DF2": [-0.19, 0.73, 5.0, 6.3, 7.1], "r²SCAN+rVV10": [-0.17, 0.74, 4.9, 6.2, 7.1], "optB88-vdW": [-0.17, 0.83, 4.0, 5.4, 6.4], "RPBE": [-0.48, 0.88, 3.5, 5.0, 6.0], "bonds_at_the_saddle": "C–C 1.90 Å", "log10_prefactor": 12.7}, {"step": "CH3CO* → CH2CO* + H*", "rev-vdW-DF2": [0.23, 0.95, 3.2, 4.7, 5.8], "r²SCAN+rVV10": [0.11, 0.88, 3.9, 5.4, 6.4], "optB88-vdW": [0.33, 1.08, 1.8, 3.5, 4.8], "RPBE": [0.49, 1.19, 0.6, 2.6, 4.0], "bonds_at_the_saddle": "C–H 1.48 Å", "log10_prefactor": 13.1}, {"step": "CH2CO* → CHCO* + H*", "rev-vdW-DF2": [-0.23, 0.38, 10.8, 11.3, 11.7], "r²SCAN+rVV10": [-0.17, 0.45, 10.1, 10.7, 11.2], "optB88-vdW": [-0.22, 0.42, 10.3, 10.9, 11.4], "RPBE": [-0.35, 0.26, 12.1, 12.4, 12.6], "bonds_at_the_saddle": "C–H 1.43 Å", "log10_prefactor": 14.7}, {"step": "CHCO* → CO* + CH*", "rev-vdW-DF2": [-1.31, 0.41, 9.4, 10.1, 10.6], "r²SCAN+rVV10": [-1.49, 0.37, 9.9, 10.5, 10.9], "optB88-vdW": [-1.3, 0.44, 9.2, 9.9, 10.4], "RPBE": [-1.37, 0.39, 9.6, 10.3, 10.8], "bonds_at_the_saddle": "C–C 1.66 Å", "log10_prefactor": 13.7}, {"step": "CO* → CO(g)", "times": "3", "rev-vdW-DF2": [2.18, 2.18, -6.5, -2.7, 0.0], "r²SCAN+rVV10": [2.43, 2.43, -9.2, -4.8, -1.8], "optB88-vdW": [2.13, 2.13, -6.0, -2.3, 0.4], "RPBE": [1.8, 1.8, -2.5, 0.7, 2.9], "log10_prefactor": 16.5}, {"step": "2 CH* → C2H2*", "times": "3/2", "rev-vdW-DF2": [0.63, 1.26, -0.6, 1.8, 3.5], "r²SCAN+rVV10": [0.71, 1.31, -1.2, 1.3, 3.0], "optB88-vdW": [0.56, 1.23, -0.3, 2.0, 3.6], "RPBE": [0.58, 1.23, -0.3, 2.0, 3.6], "bonds_at_the_saddle": "C–C 2.33 Å", "log10_prefactor": 12.9}, {"step": "C2H2* → C2H2(g)", "times": "3/2", "rev-vdW-DF2": [3.06, 3.06, -14.7, -9.2, -5.3], "r²SCAN+rVV10": [3.38, 3.38, -18.1, -12.0, -7.7], "optB88-vdW": [2.89, 2.89, -13.0, -7.7, -4.0], "RPBE": [2.31, 2.31, -6.8, -2.6, 0.3], "log10_prefactor": 17.7}, {"step": "2 H* → H2*", "times": "3/2", "rev-vdW-DF2": [0.96, 1.01, 4.0, 6.0, 7.3], "r²SCAN+rVV10": [1.18, 1.19, 2.2, 4.4, 6.0], "optB88-vdW": [0.88, 0.95, 4.7, 6.5, 7.8], "RPBE": [0.77, 0.93, 4.9, 6.7, 7.9], "bonds_at_the_saddle": "H–H 0.76 Å", "log10_prefactor": 14.9}, {"step": "H2* → H2(g)", "times": "3/2", "rev-vdW-DF2": [0.05, 0.05, 11.1, 11.0, 11.0], "r²SCAN+rVV10": [0.06, 0.06, 11.0, 10.9, 10.9], "optB88-vdW": [0.06, 0.06, 11.0, 10.9, 10.9], "RPBE": [-0.02, 0.0, 11.8, 11.6, 11.5], "log10_prefactor": 11.4}, {"step": "Ir* → Ir(s)", "reaction_energy_eV": {"rev-vdW-DF2": -1.83, "r²SCAN+rVV10": -1.93, "optB88-vdW": -1.73, "RPBE": -1.72}}]}, {"dose": "SiH4", "sum": "CH3C(C)O* → CO(g) + 1/2 H2(g) + 2 CH*", "steps": [{"step": "CH3C(C)O* → CH3CO* + C*", "rev-vdW-DF2": [-0.16, 0.63, 5.1, 6.3, 7.0], "r²SCAN+rVV10": [-0.36, 0.52, 6.3, 7.2, 7.8], "optB88-vdW": [-0.11, 0.71, 4.3, 5.6, 6.5], "RPBE": [0.12, 0.95, 1.7, 3.4, 4.6], "bonds_at_the_saddle": "C–C 1.96 Å", "log10_prefactor": 11.8}, {"step": "CH3CO* → CH2CO* + H*", "values": "as above"}, {"step": "CH2CO* → CHCO* + H*", "values": "as above"}, {"step": "CHCO* → CO* + CH*", "values": "as above"}, {"step": "CO* → CO(g)", "values": "as above"}, {"step": "C* + H* → CH*", "rev-vdW-DF2": [-0.47, 0.63, 6.5, 7.6, 8.4], "r²SCAN+rVV10": [-0.37, 0.68, 6.0, 7.2, 8.1], "optB88-vdW": [-0.5, 0.66, 6.2, 7.3, 8.2], "RPBE": [-0.54, 0.62, 6.6, 7.7, 8.5], "bonds_at_the_saddle": "C–H 1.53 Å", "log10_prefactor": 13.2}, {"step": "2 H* → H2*", "times": "1/2", "values": "as above"}, {"step": "H2* → H2(g)", "times": "1/2", "values": "as above"}]}]}, "competing_reactions": {"fastest_steps_of_each_reactant_and_ligand": {"Ir(acac)(CO)2*": [{"step": "Ir(acac)(CO)2* → Ir(acac)(CO)* + CO*", "values": "as above"}, {"step": "Ir(acac)(CO)2* → Ir(CH3C(O)CC(CH3)O)(CO)2* + H*", "rev-vdW-DF2": [-0.22, 1.02, 3.0, 4.6, 5.7], "r²SCAN+rVV10": [-0.32, 0.99, 3.4, 4.9, 6.0], "optB88-vdW": [-0.03, 1.22, 0.9, 2.8, 4.2], "RPBE": [0.31, 1.53, -2.5, 0.1, 1.9], "bonds_at_the_saddle": "C–H 1.48 Å", "log10_prefactor": 13.6}, {"step": "Ir(acac)(CO)2* → Ir(CO)2* + acac*", "note": "Its top is the highest of several saddles.", "rev-vdW-DF2": [0.35, 1.16, 0.5, 2.6, 4.1], "r²SCAN+rVV10": [0.35, 1.17, 0.5, 2.6, 4.0], "optB88-vdW": [0.43, 1.21, 0.0, 2.2, 3.7], "RPBE": [0.48, 1.47, -2.7, -0.1, 1.8], "bonds_at_the_saddle": "Ir–O 2.51 Å", "log10_prefactor": 12.8}, {"step": "Ir(acac)(CO)2* → Ir(acac)(CO)2(g)", "rev-vdW-DF2": [2.99, 2.99, -12.9, -7.4, -3.6], "r²SCAN+rVV10": [3.57, 3.57, -19.0, -12.5, -7.9], "optB88-vdW": [3.0, 3.0, -13.0, -7.5, -3.7], "RPBE": [0.96, 0.96, 8.7, 10.4, 11.5], "log10_prefactor": 18.9}], "acac*": [{"step": "acac* → CH3C(O)CC(CH3)O* + H*", "rev-vdW-DF2": [-0.39, 0.5, 9.4, 10.2, 10.7], "r²SCAN+rVV10": [-0.48, 0.52, 9.2, 10.0, 10.5], "optB88-vdW": [-0.36, 0.51, 9.2, 10.0, 10.6], "RPBE": [-0.46, 0.32, 11.2, 11.7, 12.0], "bonds_at_the_saddle": "C–H 1.48 Å", "log10_prefactor": 14.5}, {"step": "acac* → CH3C(CH)O* + CH3CO*", "rev-vdW-DF2": [-0.71, 0.39, 9.1, 9.8, 10.3], "r²SCAN+rVV10": [-0.8, 0.41, 9.0, 9.7, 10.2], "optB88-vdW": [-0.7, 0.37, 9.3, 10.0, 10.4], "RPBE": [-0.94, 0.36, 9.5, 10.1, 10.6], "bonds_at_the_saddle": "C–C 2.10 Å", "log10_prefactor": 13.2}], "CO*": [{"step": "CO* → CO(g)", "values": "as above"}, {"step": "CO* → C* + O*", "rev-vdW-DF2": [1.25, 3.12, -20.5, -14.8, -10.8], "r²SCAN+rVV10": [1.18, 3.24, -21.8, -15.9, -11.8], "optB88-vdW": [1.36, 3.23, -21.7, -15.8, -11.7], "RPBE": [1.66, 3.49, -24.5, -18.1, -13.6], "bonds_at_the_saddle": "C–O 1.82 Å", "log10_prefactor": 12.6}]}, "the_precursor_alone": {"about": "One dose and purge of the precursor on the clean face at 400 °C, in rev-vdW-DF2's simulation.", "gases_given_off_less_taken_up_per_nm2": {"CO(g)": 46, "H2(g)": 26, "C2H2(g)": 14, "Ir(acac)(CO)2(g)": -12, "CH2CO(g)": 0.66}, "left_on_each_nm2": {"C*": 3.1, "CH*": 1.4, "C2*": 0.85, "CHC*": 0.3}, "one_of_its_routes": "Ir(acac)(CO)2(g) → Ir(s) + 3/2 C2H2(g) + 4 CO(g) + 2 H2(g)", "steps": [{"step": "Ir(acac)(CO)2(g) → Ir(acac)(CO)2*", "values": "as above"}, {"step": "Ir(acac)(CO)2* → Ir(acac)(CO)* + CO*", "values": "as above"}, {"step": "Ir(acac)(CO)* → Ir(acac)* + CO*", "values": "as above"}, {"step": "Ir(acac)* → Ir(CH3C(O)CC(CH3)O)* + H*", "values": "as above"}, {"step": "Ir(CH3C(O)CC(CH3)O)* → Ir* + CH3C(O)CC(CH3)O*", "values": "as above"}, {"step": "CH3C(O)CC(CH3)O* → CH3C(C)O* + CH3CO*", "values": "as above"}, {"step": "CH3C(C)O* → CH3CO* + C*", "values": "as above"}, {"step": "CH3CO* → CH2CO* + H*", "times": "2", "values": "as above"}, {"step": "CH2CO* → CHCO* + H*", "times": "2", "values": "as above"}, {"step": "CHCO* → CO* + CH*", "times": "2", "values": "as above"}, {"step": "CO* → CO(g)", "times": "4", "values": "as above"}, {"step": "C* + H* → CH*", "values": "as above"}, {"step": "2 CH* → C2H2*", "times": "3/2", "values": "as above"}, {"step": "C2H2* → C2H2(g)", "times": "3/2", "values": "as above"}, {"step": "2 H* → H2*", "times": "2", "values": "as above"}, {"step": "H2* → H2(g)", "times": "2", "values": "as above"}, {"step": "Ir* → Ir(s)", "values": "as above"}]}, "by_thermodynamics": {"about": "Each reactant's most favourable overall reaction by itself or with the film, whatever its rate, among the calculated solids and this network's gases, by rev-vdW-DF2's free energy at 300 °C.", "Ir(acac)(CO)2": {"reaction": "Ir(acac)(CO)2(g) → Ir(s) + 13/4 C(s) + 2 CO2(g) + 7/4 CH4(g)", "electronic energy, and free energy at 200, 300 and 400 °C with each gas at 1 bar, in eV": {"rev-vdW-DF2": [-2.57, -4.21, -4.52, -4.82], "r²SCAN+rVV10": [-2.59, -4.23, -4.54, -4.84], "optB88-vdW": [-2.44, -4.08, -4.39, -4.69], "RPBE": [-2.17, -3.81, -4.12, -4.43]}, "agreement": "The functionals agree on the sign at 300 °C, where they differ by up to 0.42 eV, or 10% of its mean size."}, "SiH4": {"reaction": "3 Ir(s) + SiH4(g) → Ir3Si(s) + 2 H2(g)", "electronic energy, and free energy at 200, 300 and 400 °C with each gas at 1 bar, in eV": {"rev-vdW-DF2": [-1.64, -2.15, -2.25, -2.35], "r²SCAN+rVV10": [-1.76, -2.28, -2.37, -2.47], "optB88-vdW": [-1.45, -1.97, -2.06, -2.16], "RPBE": [-1.46, -1.98, -2.08, -2.18]}, "agreement": "The functionals agree on the sign at 300 °C, where they differ by up to 0.31 eV, or 14% of its mean size."}}, "decomposition_in_the_gas": {"method": "Single points in Gaussian bases in our DFT code, on PBE0-D3(BJ) structures, for the single steps that a search with the learned potential OrbMol-v2 found likeliest. Saddles have transition-state theory's rates, and bonds that break without one a ceiling, from rejoining at every collision. The rates are for 10 Pa of the vapour in 100 Pa of N2, and are forward ones alone, so less is lost where the products rejoin. Surfaces, chains and routes of several steps aren't counted, and can be far faster. Against 5 measured rates of silanes' and aluminium alkyls' eliminations at high pressure, the rates were off by a mean factor of 18.1 in ωB97M-V, 19.8 in PBE0-D3(BJ) and 86.0 in r²SCAN-D4. As free-energy barriers, in ωB97M-V, 8 differences between them of over 0.2 eV (0.68 on average) were 29% off, and 100% had the right sign. So ωB97M-V missed our pass mark (tenfold, with differences under 50% off and 85% right in sign). No transition metal's rate was checked, nor the slowing at low pressure. These rates aren't in the simulation.", "Ir(acac)(CO)2": {"fastest_at_400_°C": "Ir(acac)(CO)2 → Ir(acac)(CO) + CO", "log10 of a ceiling on the calculated channels' forward rate per second at 200, 300 and 400 °C": {"ωB97M-V": [-11.7, -6.4, -2.7], "PBE0-D3(BJ)": [-14.8, -9.0, -5.0], "r²SCAN-D4": [-15.8, -9.8, -5.7], "ωB97M(2)": [-13.8, -8.1, -4.2], "CCSD(T)": [-12.9, -7.4, -3.6]}}, "SiH4": {"fastest_at_400_°C": "SiH4 → SiH2 + H2", "doubts": ["This molecule is one of the check's. At 837 °C and high pressure, ωB97M-V's rate for single molecules is 7.4 times too slow."], "log10 of the calculated channels' forward rate per second at 200, 300 and 400 °C": {"ωB97M-V": [-13.9, -9.4, -6.3], "PBE0-D3(BJ)": [-14.8, -10.2, -6.9], "r²SCAN-D4": [-15.2, -10.5, -7.2], "ωB97M(2)": [-14.9, -10.2, -7.0], "CCSD(T)": [-14.4, -9.8, -6.7]}}}}, "simulated_growth": {"about": "Simulated every 25 °C. Growth is the metal's atoms a nm² in the last cycle, and counts from 0.15. It's unlimited, as in chemical vapour deposition, if it's over 30 or if a dose of the precursor by itself still deposits over a quarter as much after 200 to 1,900 s of it, on the shared steps, which lack any traps or routes that this cycle's add. That deposit may then still be changing, by tenfold or more. What one reactant deposits otherwise is named at about that share, and etching is a net loss of the metal. Such rates assume an endless supply of gas. Self-limited growth needn't be saturated, since the cycle may clear the residues that stop a reactant by itself. A window is where growth is self-limited, the metal's share of the deposit is within 9 at.% of the film's, the precursor doesn't go on depositing with its residues, and no foreign solid is named. One is named only if it's favoured at the end of every dose (in unlimited growth, of the precursor's), among the elements and the incomplete set of compounds, nearly all binary, that were calculated. The face also has to hold over one atom a nm² of each of its foreign elements, even if only in whole ligands, so a solid may be favoured within a window too. Of several, the one that gains most for each of its atoms is named, though another may be more stable. All four functionals put every checked deposition from a halide, a carbonyl or RuO4 too far uphill, by about half of its enthalpy's mean size, so a lack of growth, or etching, may be false even where they agree.", "doubt": "The precursor's carbon has no sink in the model's main runs, so any that stays shuts the face, and limits the growth by assumption. A lack of deposition by the precursor alone, or a window's upper end, is therefore no sign that it's stable. In the other limit, if its carbon can also become graphite with no barrier, which may be too easy, the precursor alone first goes on depositing at 175 °C in rev-vdW-DF2. Only bare C atoms and chains become graphite, so any other fragments can jam the face, and delay that by over 100 K.", "rev-vdW-DF2": {"outcomes": {"50 to 250 °C": "no growth of Ir, with solid Si favoured", "275 to 650 °C": "unlimited growth, with solid Si favoured"}, "°C": [100, 150, 200, 250, 300, 350, 400], "Ir in a cycle": [0, 0, 0, 0.05, 0.62, 2.4, 8.7], "Ir from the precursor alone, with no sink for its carbon": [0, 0.015, 0, 0.018, 0.36, 2.4, 8.9], "Ir from the precursor alone, if its residues can form solids, and its carbon graphite, with no barrier": [0, 0.11, 1.5, 22, 220, 1600, 8200], "C left in broken ligands by its first dose": [6.7, 5.9, 7.4, 13, 13, 8.8, 6.8], "at_250_°C_where_the_cycles_give_no_growth": {"left_on_each_nm2": {"Si*": 17, "CH*": 4.7, "CH3C(C)O*": 2.4, "CH2C*": 0.23}, "most_limiting_step": "C2H2* → C2H2(g), in the dose and purge of SiH4. Its barrier on the bare face is 3.06 eV. Made ten times faster both ways, it raises the growth a few cycles later from 0.05 to 0.13, the most of 11 tried that pile up no residue. Over the last 20 of 200 more cycles the mean growth is 0.14 with that haste, and 0.05 without."}}, "r²SCAN+rVV10": {"outcomes": {"50 to 300 °C": "no growth of Ir, with solid Si favoured", "325 to 650 °C": "unlimited growth, with solid Si favoured"}, "°C": [100, 150, 200, 250, 300, 350, 400], "Ir in a cycle": [0, 0.011, 0, 0.0095, 0.15, 0.99, 7.4], "Ir from the precursor alone, with no sink for its carbon": [0, 0.0058, 0, 0, 0.11, 0.95, 7.5], "Ir from the precursor alone, if its residues can form solids, and its carbon graphite, with no barrier": [0, 0.021, 0.37, 4.4, 47, 370, 2200], "C left in broken ligands by its first dose": [7.5, 6.3, 5.0, 8.2, 10, 9.7, 8.7], "at_300_°C_where_the_cycles_give_no_growth": {"left_on_each_nm2": {"Si*": 17, "CH*": 8.3, "CHC*": 0.41, "CH2C*": 0.23}, "most_limiting_step": "C2H2* → C2H2(g), in the dose and purge of Ir(acac)(CO)2. Its barrier on the bare face is 3.38 eV. Made ten times faster both ways, it raises the growth a few cycles later from 0.15 to 0.33, the most of 14 tried that pile up no residue. Over the last 20 of 200 more cycles the mean growth is 0.33 with that haste, and 0.15 without."}}, "optB88-vdW": {"outcomes": {"50 to 275 °C": "no growth of Ir, with solid Si favoured", "300 to 650 °C": "unlimited growth, with solid Si favoured"}, "°C": [100, 150, 200, 250, 300, 350, 400], "Ir in a cycle": [0, 0, 0, 0.026, 0.55, 3.0, 8.2], "Ir from the precursor alone, with no sink for its carbon": [0, 0.008, 0, 0.0073, 0.21, 1.9, 8.3], "Ir from the precursor alone, if its residues can form solids, and its carbon graphite, with no barrier": [0, 0.12, 2.1, 33, 340, 2400, 12000], "C left in broken ligands by its first dose": [7.3, 6.3, 11, 16, 16, 12, 5.7], "at_275_°C_where_the_cycles_give_no_growth": {"left_on_each_nm2": {"Si*": 17, "CH3C(C)O*": 4.9, "CH*": 0.72}, "most_limiting_step": "CH3CO* → CH2CO* + H*, in the dose and purge of SiH4. Its barrier on the bare face is 1.08 eV. Made ten times faster both ways, it raises the growth a few cycles later from 0.14 to 0.63, the most of 16 tried that pile up no residue. Over the last 20 of 200 more cycles the mean growth is 0.63 with that haste, and 0.14 without."}}, "RPBE": {"outcomes": {"50 to 150 °C": "no growth of Ir, with solid Ir3Si5 favoured", "175 to 650 °C": "no growth of Ir, with solid Si favoured"}, "°C": [100, 150, 200, 250, 300, 350, 400], "Ir in a cycle": [0, 0, 0, 0, 0, 0, 0], "Ir from the precursor alone, with no sink for its carbon": [0, 0, 0, 0, 0, 0, 0], "Ir from the precursor alone, if its residues can form solids, and its carbon graphite, with no barrier": [0, 0.0072, 0.036, 0.32, 0.53, 0.47, 0.38], "C left in broken ligands by its first dose": [0, 0.23, 0.91, 0.76, 0.98, 0.93, 0.73], "at_400_°C_where_the_cycles_give_no_growth": {"left_on_each_nm2": {"Si*": 17, "C*": 1.8}, "most_limiting_step": "The face is still slowly filling with C, of which the doses remove less than they bring."}}, "rev-vdW-DF2, if every adsorbate crowds every other": {"50 to 100 °C": "no growth of Ir, with solid IrSi favoured", "125 to 350 °C": "no growth of Ir, with solid C favoured", "375 to 650 °C": "no growth of Ir, with solid IrSi favoured"}}, "one_simulated_cycle": {"about": "Cycle 100 of rev-vdW-DF2's simulation at 275 °C, on each nm². Only the largest amounts are given.", "doses": [{"dose": "Ir(acac)(CO)2", "gases_given_off_less_taken_up": {"CO(g)": 0.53, "H2(g)": 0.21, "Ir(acac)(CO)2(g)": -0.2, "C2H2(g)": 0.18}, "left_after_its_purge": {"Si*": 17, "CH*": 4.9, "CH3C(C)O*": 2.1, "CH2C*": 0.27, "CHC*": 0.18}}, {"dose": "SiH4", "gases_given_off_less_taken_up": {"CO(g)": 0.27, "H2(g)": 0.19, "C2H2(g)": 0.12}, "left_after_its_purge": {"Si*": 17, "CH*": 5.2, "CH3C(C)O*": 1.8, "CH2C*": 0.25, "CHC*": 0.21, "C*": 0.079}}]}, "simulated_window_up_to_400_°C": {"rev-vdW-DF2": "none", "r²SCAN+rVV10": "none", "optB88-vdW": "none", "RPBE": "none", "agreement": "No functional has one.", "rev-vdW-DF2, if every adsorbate crowds every other": "none"}}